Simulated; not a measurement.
{"formula": "AgHg2AlTe4", "space_group": "I-42m", "property": "point defect", "of": {"defect": "La on Hg's site"}, "method": {"name": "r²SCAN+rVV10 supercell at one k-point, searched from several starting structures in PBEsol, corrected for its size, and set against HSE06's band edges", "program": "VASP 6.6.1, with our DFT code for the band edges and the permittivity, and pydefect 0.10.1 for the correction", "known_error": "Twenty donors' levels were 0.15 eV from measured ones on average, but the seven deeper than 0.1 eV were 0.4 off and the worst 1.4; formation energies were 0.5 eV off for Schottky and Frenkel pairs, nearly all in halides, and a like calculation of neutral oxygen vacancies was 0.8 eV off."}, "notes": ["Charges from +1 to −1 were calculated, in a supercell of 48 atoms whose images lie 11.9 Å apart. There, at one mean-value k-point, away from Γ, VASP relaxed ten defect structures with PBEsol, and then, with r²SCAN+rVV10, the best at each charge that the defect held. A relaxation stops, often at its first step in the second functional, once it is predicted to gain under 4 meV more in the first or 8 meV in the second, and that gain is counted. One that runs out of steps may have up to 50 meV left. The size correction (after Kumagai and Oba) uses a static permittivity of 14.5 to 18.3 by axis.", "Where La has a partly filled d or f shell, its levels are less sure, since r²SCAN misplaces such a shell.", "The remaining notes are on the crystal's structure and ground state.", "The ground state's two gaps alone don't show whether spin–orbit coupling has inverted the bands.", "r²SCAN+rVV10 puts Cu's and Ag's filled d levels too high, so such a compound's gap is typically 0.6 to 1.1 eV too narrow, and can close.", "With spin–orbit coupling a gap in r²SCAN+rVV10 is usually too narrow, unless the bands are inverted, so it needn't be nearer the real one than the gap without."], "caution": "Some of these results are doubtful; see the notes after them.", "values": {"host_band_gap_eV": 0.97, "stable_charges": [1, 0], "transition_levels": [{"charges": "+1/0", "above_valence_band_eV": 0.96, "below_conduction_band_eV": 0.0, "kind": "shallow donor"}], "formation_energy_with_fermi_level_at_valence_band_top_eV": {"+1": 0.85, "0": 1.82, "-1": 2.87}, "formation_energy_with_fermi_level_in_mid_gap_eV": 1.34, "growth_for_these_energies": {"favours_the_defect": "most", "chemical_potentials_from_elements_at_0_K_eV": {"La": -4.31, "Hg": -0.01}, "in_equilibrium_with": ["solid HgTe from the Materials Project", "solid AgAlTe₂ from the Materials Project", "solid Ag₃Hg from the Materials Project", "solid LaTe₂ from the Materials Project", "solid HgAl₂Te₄ from the Materials Project"]}}, "structure": {"cell": {"a": 6.433, "c": 12.531}, "sites": [["Ag", "2a", 0, 0, 0], ["Hg", "4d", 0, 0.5, 0.25], ["Al", "2b", 0, 0, 0.5], ["Te", "8i", 0.2401, 0.2401, 0.3834]], "relaxed_in": "r²SCAN+rVV10", "starting_structure": "a calculated one from the Alexandria database"}, "ground_state": {"method": "r²SCAN+rVV10", "program": "our DFT code", "energy_above_hull_meV_per_atom": 2, "magnetic_order": "none"}, "notes_on_the_results": {"notes": ["Aligned by the mean electrostatic potential, HSE06's valence-band top lies 0.25 eV below r²SCAN+rVV10's, and its conduction-band bottom 0.19 eV above r²SCAN+rVV10's, whose gap is 0.53 eV with the supercell's settings. These values leave out spin–orbit coupling, which narrows the ground state's gap by 0.21 eV. Unless it is said below, a deep level stays put while those edges move, so its depth changes by that edge's shift.", "The level (+1/0) is shallow: no deeper state of its electron was found by a search that began in PBEsol, and a hydrogen-like model with a calculated band mass of 0.084 free-electron masses binds it by under 0.01 eV. No negative state was found to be stable in the gap (though the crossing (+1/−1) lies only 0.04 eV inside the conduction band).", "At a charge of +1, it has 6 Te at 3.06 to 3.52 Å, 1 Ag at 3.20 Å, 1 Hg at 3.38 Å and 1 Al at 3.43 Å, where Hg had 4 Te at 2.82 Å (of which 1 Te is now 4.49 Å away), and lies 2.1 Å off the site.", "At a charge of −1 it or the atoms near it can rearrange, but the best such structure that was found misses being stable by 0.08 eV where it comes nearest: it has 6 Te at 3.10 to 3.57 Å, 1 Hg at 3.18 Å, 1 Ag at 3.28 Å and 1 Al at 3.61 Å, where Hg had 4 Te at 2.82 Å (of which 1 Te is now 5.05 Å away), and lies 2.7 Å off the site, and one Hg atom has moved 2.0 Å off its site.", "These energies put the crystal 2 meV per atom above its competing phases of other formulas, which is within the functional's error, so it is taken as level with them, which narrows the chemical potentials' range or fixes them.", "At a charge of +1 it has moved so far that it is really an interstitial beside a vacancy. Only the nearest neighbours are listed, so longer bonds may be left out."]}, "run_times": {"this_property": ["Our DFT code, r²SCAN single point, 2 runs (8 atoms): 5 s (32 k-points) and 15 s (147 k-points) on 4 vCPUs (AMD EPYC).", "Our DFT code, r²SCAN single point with band energies, 3 runs (8 atoms): from 11 s (75 k-points, bands at 4 k-points) to 24 s (5×5×5 k-mesh, bands at 61 k-points) on 4 vCPUs (AMD EPYC), summing to 50 s.", "Our DFT code, HSE06 single point with band energies (8 atoms, 75 k-points, bands at 2 k-points): 68 s on 16 vCPUs (AMD EPYC).", "Our DFT code, HSE06 single point (8 atoms, 75 k-points): 53 s on 16 vCPUs (AMD EPYC).", "Our DFT code, r²SCAN DFPT Γ-point phonons, permittivity and Born charges with their ground state (8 atoms, 147 k-points, further k-points of its own for the field's response): 84 s on 16 vCPUs (AMD EPYC).", "pydefect, finite-size charge corrections, 12 runs: 2 to 3 s each on 4 vCPUs (AMD EPYC), summing to 27 s.", "Its runs, timed or not, include those on the perfect crystal, and any on an element, but not those behind its hull of competing phases."]}}